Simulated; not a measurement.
{"formula": "Eu4P2I3", "space_group": "P-3m1", "property": "electric field gradients and quadrupole couplings", "method": {"name": "r²SCAN+rVV10", "program": "dft", "known_error": "In our tests on 74 crystals, none a known magnet or with a U, 83 quadrupole couplings lay typically 10% from the measured ones, but small ones can be far off, and in four salts with nearly degenerate d orbitals Fe's Mössbauer splittings were mostly 1.6 to 3 times too large."}, "notes": ["The gradients are for atoms at rest. Vzz is the tensor's principal value of largest size. A coupling is the size of eQVzz/h, for the isotope's tabulated quadrupole moment Q (Stone, IAEA, INDC(NDS)-0833, 2021). A site's number counts its element's sites in the structure's order.", "Spin–orbit coupling is left out, which can move the gradients at and beside Eu and I. In our tests it moved some heavy elements' by next to nothing, and Bi's in Bi₂Se₃ by over half.", "We haven't compared a gradient at Eu with measurement, so the known error doesn't cover it.", "The gradients are those of the magnetic state, whose order, uneven filling of the orbitals or slight distortion can give a site a gradient or an asymmetry that the structure's symmetry forbids. Where it makes a site's atoms differ, the largest is given. An NQR line leaves out the hyperfine field of that order, which would split it.", "The remaining notes are on the crystal's structure and ground state.", "r²SCAN can make the volume of a compound of divalent Eu 5% too small."], "caution": "Some of these results are doubtful; see the notes after them.", "structure": {"cell": {"a": 4.339, "c": 18.265}, "sites": [["Eu", "2c", 0, 0, 0.2981], ["Eu", "2d", "1/3", "2/3", 0.1266], ["P", "2d", "1/3", "2/3", 0.7943], ["I", "1a", 0, 0, 0], ["I", "2d", "1/3", "2/3", 0.4068]], "relaxed_in": "r²SCAN+rVV10", "starting_structure": "a guess, made by putting other elements into another crystal's structure, and relaxing or resizing it with learned potentials"}, "values": {"sites": {"Eu1": {"Vzz_1e21_V_per_m2": 0.15, "asymmetry": 0.0, "isotope": "151Eu", "quadrupole_coupling_size_MHz": 3.36, "highest_NQR_line_MHz": 1.01}, "Eu2": {"Vzz_1e21_V_per_m2": 7.34, "asymmetry": 0.0, "isotope": "151Eu", "quadrupole_coupling_size_MHz": 160, "highest_NQR_line_MHz": 48.0}, "P": {"Vzz_1e21_V_per_m2": 0.3, "asymmetry": 0.0}, "I1": {"Vzz_1e21_V_per_m2": 2.73, "asymmetry": 0.0, "Vzz_axis": "along c", "isotope": "127I", "quadrupole_coupling_size_MHz": 45.4, "highest_NQR_line_MHz": 13.6}, "I2": {"Vzz_1e21_V_per_m2": 2.47, "asymmetry": 0.0, "Vzz_axis": "along c", "isotope": "127I", "quadrupole_coupling_size_MHz": 41.0, "highest_NQR_line_MHz": 12.3}}}, "ground_state": {"method": "r²SCAN+rVV10", "program": "dft", "energy_above_hull_meV_per_atom": 0, "magnetic_order": "ferromagnetic", "kind_of_order_is_decided_in_this_method": false}, "notes_on_the_results": {"notes": ["By Löwdin's projections, I1's p orbital along the axis of Vzz holds 1.71 electrons, and the two across it 1.75 each on average; I2's p orbital along the axis of Vzz holds 1.75 electrons, and the two across it 1.74 each on average. These counts move charge from anions to cations, so they compare only between sites with like neighbours, and to about 0.03 electron. In our tests an imbalance of under 0.2 electron followed the gradient poorly.", "At Eu1, Eu2 and P, a coarser mesh of k-points may change the gradient by up to a quarter, or by 0.04 × 10²¹ V/m² where it is small.", "The remaining notes are on the crystal's structure and ground state.", "The magnetic order is undecided, since the lowest states are too close to rank with confidence.", "r²SCAN puts europium's filled 4f states too high, which often closes a gap, and then makes its magnetic order unreliable. In that functional the crystal's electrons nearly fill whole bands, so the real one may well be a semiconductor.", "Spin–orbit coupling takes the ground state's density of states at the Fermi level from 1.32 to 2.37 per eV per atom. So large a change may come from a sharp peak, and is then unreliable.", "r²SCAN+rVV10 can choose the wrong magnetic order in a metal."]}, "run_times": {"this_property": ["r²SCAN+rVV10 single point with electric field gradients, 2 runs (9 atoms, spin-polarised): 2.0 min (900 k-points) and 3.9 min (1,815 k-points) on 16 vCPUs (Intel Xeon).", "r²SCAN+rVV10 single point (9 atoms, 450 k-points, spin-polarised): 43 s on 16 vCPUs (AMD EPYC).", "Together these used 1.7 vCPU-hours."]}}